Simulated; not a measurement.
{"formula": "Zn2ZrF8", "space_group": "C2/m", "property": "electric field gradients and quadrupole couplings", "method": {"name": "r²SCAN", "program": "dft", "known_error": "In our tests on 74 crystals, 83 quadrupole couplings of various elements lay typically 10% from the measured ones, and within 25% four times in five, though small ones can be far off."}, "notes": ["The gradients are for atoms at rest. Vzz is the tensor's principal value of largest size. A coupling is the size of eQVzz/h, for the isotope's tabulated quadrupole moment Q (Stone, IAEA, INDC(NDS)-0833, 2021). A site's number counts its element's sites in the structure's order.", "The remaining notes are on the crystal's structure and ground state.", "The gap of a halide in r²SCAN is typically 25 to 35% too narrow, by our tests."], "caution": "Some of these results are doubtful; see the notes after them.", "structure": {"cell": {"a": 9.373, "b": 6.984, "c": 4.269, "beta": 93.48}, "sites": [["Zn", "4i", 0.3813, 0, 0.7248], ["Zr", "2a", 0, 0, 0], ["F", "4i", 0.1735, 0, 0.7431], ["F", "4i", 0.4041, 0, 0.2419], ["F", "8j", 0.1009, 0.2109, 0.2482]], "relaxed_in": "r²SCAN", "starting_structure": "a calculated one from the Alexandria database"}, "values": {"sites": {"Zn": {"Vzz_1e21_V_per_m2": 3.5, "asymmetry": 0.9, "Vzz_axis": "at 88° to its shortest bond (to F)", "isotope": "67Zn", "quadrupole_coupling_size_MHz": 10.3, "highest_NQR_line_MHz": 2.78}, "Zr": {"Vzz_1e21_V_per_m2": 8.84, "asymmetry": 0.07, "isotope": "91Zr", "quadrupole_coupling_size_MHz": 37.6, "highest_NQR_line_MHz": 11.3}, "F1": {"Vzz_1e21_V_per_m2": 8.86, "asymmetry": 0.12}, "F2": {"Vzz_1e21_V_per_m2": -8.52, "asymmetry": 0.58}, "F3": {"Vzz_1e21_V_per_m2": 7.25, "asymmetry": 0.09}}}, "ground_state": {"method": "r²SCAN", "program": "dft", "energy_above_hull_meV_per_atom": 71, "magnetic_order": "none"}, "notes_on_the_results": {"notes": ["Where the asymmetry is near 1, Vzz's sign and axis say little."]}, "run_times": {"this_property": ["r²SCAN single point with electric field gradients (11 atoms, 288 k-points): 16 s on 4 vCPUs (AMD EPYC)."]}}